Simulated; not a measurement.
{"formula": "Mn2Ni9In", "space_group": "P4/mmm", "property": "magnetic moments under pressure", "method": {"name": "r²SCAN, from cells of slightly less and more volume with the shape and atoms relaxed, at 0 K", "program": "dft", "known_error": "In our tests of r²SCAN on three strongly magnetic metals, the net moment's fall with pressure was within 12% of the measured one in two of them, but three times too small in YFe₂, and in 29 crystals whose d ln m/d ln V was 1 or more, another meta-GGA found no magnetic order in half, and typically differed by a factor of two in the rest."}, "notes": ["The remaining notes are on the crystal's structure and ground state.", "r²SCAN can give a metal moments that are too large, or that the real one lacks, and can choose the wrong order."], "caution": "The crystal's structure or ground state is in some doubt; see the notes after the results.", "values": {"log_moment_slope_with_log_volume": 0.68, "hydrostatic_bulk_modulus_GPa": 181}, "structure": {"cell": {"a": 3.609, "c": 10.746}, "sites": [["Mn", "2g", 0, 0, 0.3382], ["Ni", "1c", 0.5, 0.5, 0], ["Ni", "2e", 0, 0.5, 0.5], ["Ni", "2h", 0.5, 0.5, 0.3376], ["Ni", "4i", 0, 0.5, 0.1777], ["In", "1a", 0, 0, 0]], "relaxed_in": "r²SCAN", "starting_structure": "a calculated one from the Alexandria database"}, "ground_state": {"method": "r²SCAN", "program": "dft", "energy_above_hull_meV_per_atom": 32, "magnetic_order": "ferromagnetic", "kind_of_order_is_decided_in_this_method": false}, "notes_on_the_results": {"notes": ["With 2% less and more volume (steps of 0.02 in ln V), and the shape and atoms relaxed, in the same magnetic order, the pressure changes by +3.80 and −3.44 GPa, which is a bulk modulus of 181 GPa. Each 1% of volume changes a by 0.32% and c by 0.35%.", "The integral of the spin density's size, which is 1.19 μB per atom, changes by −1.35% when squeezed and by +1.37% when stretched, so d ln m/d ln V is 0.68. The net moment changes by −0.141 and +0.146 μB per formula unit.", "The remaining notes are on the crystal's structure and ground state.", "The magnetic order is undecided, since the lowest states are too close to rank with confidence."]}, "run_times": {"this_property": ["r²SCAN relaxation in a fixed cell, 5 runs (12 atoms, 588 k-points, spin-polarised): from 30 s (2 steps) to 63 s (3 steps) on 16 vCPUs (Intel Xeon), summing to 3.3 min."]}}